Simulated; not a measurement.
{"formula": "C15H15NO2", "space_group": "P-1", "property": "electric field gradients and quadrupole couplings", "method": {"name": "r²SCAN+rVV10", "program": "dft", "known_error": "In our tests on 74 crystals, 83 quadrupole couplings of various elements lay typically 10% from the measured ones, and within 25% four times in five, though small ones can be far off."}, "notes": ["The gradients are for atoms at rest. Vzz is the tensor's principal value of largest size. A coupling is the size of eQVzz/h, for the isotope's tabulated quadrupole moment Q (Stone, IAEA, INDC(NDS)-0833, 2021). A site's number counts its element's sites in the structure's order.", "Our tests had no ²H, and no ¹⁴N in a molecule. Where water or a CH₃, NH₃ or NH₄ group turns, a measured coupling is an average, and can be far smaller."], "caution": "The crystal's structure or ground state is in some doubt; see the notes after the results.", "values": {"sites": {"C1": {"Vzz_1e21_V_per_m2": 0.76, "asymmetry": 0.35}, "C2": {"Vzz_1e21_V_per_m2": 2.56, "asymmetry": 0.37}, "C3": {"Vzz_1e21_V_per_m2": 2.41, "asymmetry": 0.22}, "C4": {"Vzz_1e21_V_per_m2": 2.64, "asymmetry": 0.78}, "C5": {"Vzz_1e21_V_per_m2": -3.12, "asymmetry": 0.27}, "C6": {"Vzz_1e21_V_per_m2": -2.73, "asymmetry": 0.41}, "C7": {"Vzz_1e21_V_per_m2": 0.54, "asymmetry": 0.21}, "C8": {"Vzz_1e21_V_per_m2": 2.96, "asymmetry": 0.34}, "C9": {"Vzz_1e21_V_per_m2": 2.32, "asymmetry": 0.17}, "C10": {"Vzz_1e21_V_per_m2": 1.29, "asymmetry": 0.57}, "C11": {"Vzz_1e21_V_per_m2": 2.66, "asymmetry": 0.09}, "C12": {"Vzz_1e21_V_per_m2": 2.47, "asymmetry": 0.27}, "C13": {"Vzz_1e21_V_per_m2": 3.36, "asymmetry": 0.75}, "C14": {"Vzz_1e21_V_per_m2": 2.24, "asymmetry": 0.54}, "C15": {"Vzz_1e21_V_per_m2": 2.16, "asymmetry": 0.32}, "H1": {"Vzz_1e21_V_per_m2": 2.75, "asymmetry": 0.03, "isotope": "2H", "quadrupole_coupling_size_MHz": 0.19, "highest_NQR_line_MHz": 0.144}, "H2": {"Vzz_1e21_V_per_m2": 3.29, "asymmetry": 0.13, "isotope": "2H", "quadrupole_coupling_size_MHz": 0.228, "highest_NQR_line_MHz": 0.178}, "H3": {"Vzz_1e21_V_per_m2": 2.8, "asymmetry": 0.04, "isotope": "2H", "quadrupole_coupling_size_MHz": 0.194, "highest_NQR_line_MHz": 0.147}, "H4": {"Vzz_1e21_V_per_m2": 2.75, "asymmetry": 0.02, "isotope": "2H", "quadrupole_coupling_size_MHz": 0.19, "highest_NQR_line_MHz": 0.143}, "H5": {"Vzz_1e21_V_per_m2": 2.84, "asymmetry": 0.08, "isotope": "2H", "quadrupole_coupling_size_MHz": 0.196, "highest_NQR_line_MHz": 0.151}, "H6": {"Vzz_1e21_V_per_m2": 2.56, "asymmetry": 0.16, "isotope": "2H", "quadrupole_coupling_size_MHz": 0.177, "highest_NQR_line_MHz": 0.14}, "H7": {"Vzz_1e21_V_per_m2": 2.75, "asymmetry": 0.03, "isotope": "2H", "quadrupole_coupling_size_MHz": 0.19, "highest_NQR_line_MHz": 0.144}, "H8": {"Vzz_1e21_V_per_m2": 2.8, "asymmetry": 0.04, "isotope": "2H", "quadrupole_coupling_size_MHz": 0.193, "highest_NQR_line_MHz": 0.147}, "H9": {"Vzz_1e21_V_per_m2": 2.9, "asymmetry": 0.07, "isotope": "2H", "quadrupole_coupling_size_MHz": 0.201, "highest_NQR_line_MHz": 0.154}, "H10": {"Vzz_1e21_V_per_m2": 2.85, "asymmetry": 0.07, "isotope": "2H", "quadrupole_coupling_size_MHz": 0.197, "highest_NQR_line_MHz": 0.151}, "H11": {"Vzz_1e21_V_per_m2": 2.87, "asymmetry": 0.09, "isotope": "2H", "quadrupole_coupling_size_MHz": 0.198, "highest_NQR_line_MHz": 0.153}, "H12": {"Vzz_1e21_V_per_m2": 2.75, "asymmetry": 0.08, "isotope": "2H", "quadrupole_coupling_size_MHz": 0.19, "highest_NQR_line_MHz": 0.147}, "H13": {"Vzz_1e21_V_per_m2": 2.79, "asymmetry": 0.04, "isotope": "2H", "quadrupole_coupling_size_MHz": 0.193, "highest_NQR_line_MHz": 0.146}, "H14": {"Vzz_1e21_V_per_m2": 2.9, "asymmetry": 0.08, "isotope": "2H", "quadrupole_coupling_size_MHz": 0.2, "highest_NQR_line_MHz": 0.154}, "H15": {"Vzz_1e21_V_per_m2": 2.93, "asymmetry": 0.07, "isotope": "2H", "quadrupole_coupling_size_MHz": 0.203, "highest_NQR_line_MHz": 0.156}, "O1": {"Vzz_1e21_V_per_m2": 14.6, "asymmetry": 0.76, "isotope": "17O", "quadrupole_coupling_size_MHz": 9.06, "highest_NQR_line_MHz": 2.5}, "O2": {"Vzz_1e21_V_per_m2": -12.8, "asymmetry": 0.76, "isotope": "17O", "quadrupole_coupling_size_MHz": 7.92, "highest_NQR_line_MHz": 2.18}, "N": {"Vzz_1e21_V_per_m2": 3.45, "asymmetry": 0.7, "Vzz_axis": "at 81° to the line to its nearest atom, an H", "isotope": "14N", "quadrupole_coupling_size_MHz": 1.7, "highest_NQR_line_MHz": 1.58}}}, "structure": {"cell": {"a": 7.467, "b": 8.308, "c": 10.453, "alpha": 80.01, "beta": 75.6, "gamma": 63.94}, "sites": [["C", "2i", 0.1179, 0.1302, 0.1839], ["C", "2i", 0.185, 0.9317, 0.2134], ["C", "2i", 0.1913, 0.8251, 0.1218], ["C", "2i", 0.2103, 0.209, 0.5897], ["C", "2i", 0.211, 0.3192, 0.6811], ["C", "2i", 0.2409, 0.8475, 0.3348], ["C", "2i", 0.243, 0.5309, 0.05], ["C", "2i", 0.2458, 0.6411, 0.148], ["C", "2i", 0.2857, 0.2441, 0.7953], ["C", "2i", 0.2866, 0.0184, 0.6259], ["C", "2i", 0.2965, 0.5623, 0.2706], ["C", "2i", 0.2963, 0.6634, 0.3626], ["C", "2i", 0.2967, 0.8999, 0.541], ["C", "2i", 0.3555, 0.9471, 0.747], ["C", "2i", 0.3561, 0.058, 0.8294], ["H", "2i", 0.0256, 0.7938, 0.7514], ["H", "2i", 0.0574, 0.5389, 0.5851], ["H", "2i", 0.0964, 0.1688, 0.0819], ["H", "2i", 0.1043, 0.5077, 0.0777], ["H", "2i", 0.1502, 0.8888, 0.0273], ["H", "2i", 0.1863, 0.0922, 0.4073], ["H", "2i", 0.2284, 0.1753, 0.1984], ["H", "2i", 0.2482, 0.5973, 0.9502], ["H", "2i", 0.2891, 0.3321, 0.8592], ["H", "2i", 0.3285, 0.4216, 0.2971], ["H", "2i", 0.3322, 0.5987, 0.4578], ["H", "2i", 0.3558, 0.7569, 0.5705], ["H", "2i", 0.3719, 0.3992, 0.0465], ["H", "2i", 0.4071, 0.8037, 0.7725], ["H", "2i", 0.4109, 0.0036, 0.9212], ["O", "2i", 0.1415, 0.4985, 0.6532], ["O", "2i", 0.1466, 0.2788, 0.4814], ["N", "2i", 0.2375, 0.9541, 0.4263]], "relaxed_in": "r²SCAN+rVV10", "starting_structure": "a measured one from the Crystallography Open Database"}, "ground_state": {"method": "r²SCAN+rVV10", "program": "dft", "energy_above_hull_meV_per_atom": 159, "magnetic_order": "none"}, "notes_on_the_results": {"notes": ["By Löwdin's projections, N's p orbital along the axis of Vzz holds 1.19 electrons, and the two across it 1.39 each on average. These counts move charge from anions to cations, so they compare only between sites with like neighbours, and to about 0.03 electron. In our tests such counts followed large changes of a gradient, but not always those of about 10%.", "The remaining notes are on the crystal's structure and ground state.", "In our tests on crystals of molecules, so narrow a gap in r²SCAN+rVV10 was typically 25 to 40% narrower than HSE06's, which may itself be too narrow."]}, "run_times": {"this_property": ["r²SCAN+rVV10 single point with electric field gradients (66 atoms, 75 k-points): 24 s on 16 vCPUs (AMD EPYC).", "r²SCAN+rVV10 single point (66 atoms, 75 k-points): 37 s on 16 vCPUs (AMD EPYC).", "Together these used 16 vCPU-minutes."]}}